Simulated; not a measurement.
{"formula": "HfRh4Zn3", "space_group": "P4/mmm", "property": "surface energy and work function", "of": {"face": "(1 0 1)", "terminations": ["2 Rh, with HfZn at 0.88 Å beneath it as cut", "2 Zn, with 2 Rh at 0.88 Å beneath it as cut"]}, "method": {"name": "r²SCAN on a slab", "program": "dft", "known_error": "In our r²SCAN tests, work functions were 0.2 eV too low on average and up to 0.7 (37 faces of 16 crystals), and five elements' mean surface energies within 21% of measurement; compounds' are untested."}, "notes": ["The surface stress is rough: in our test on one face of a metal, it went from 0.8 to 1.9 N/m with the mesh and the thickness.", "The slab's two sides differ, so its energy and stress are their means, and any pair of numbers is in the order of the terminations.", "The slab is bare and stoichiometric. A learned potential (PET-OMat) chose its cut and starting positions, from which r²SCAN relaxed it, with its middle held. A reconstruction may have been missed, and no other thickness was tried.", "The values leave out spin–orbit coupling."], "values": {"mean_surface_energy_J_per_m2": 2.37, "work_function_eV": [4.32, 4.45], "mean_tensile_surface_stress_averaged_over_directions_N_per_m": 1.5, "outer_atoms_move_out_from_slab_middle_A": [{"Rh": -0.17}, {"Zn": -0.12}]}, "structure": {"cell": {"a": 4.305, "c": 6.113}, "sites": [["Hf", "1a", 0, 0, 0], ["Rh", "4i", 0, 0.5, 0.2602], ["Zn", "1b", 0, 0, 0.5], ["Zn", "1c", 0.5, 0.5, 0], ["Zn", "1d", 0.5, 0.5, 0.5]], "relaxed_in": "r²SCAN", "starting_structure": "a calculated one from the Open Quantum Materials Database", "slab": {"atoms": 24, "thickness_A": 10.6, "surface_cell": {"a": 4.31, "b": 7.48, "gamma": 90.0}}}, "ground_state": {"method": "r²SCAN", "program": "dft", "energy_above_hull_meV_per_atom": 0, "magnetic_order": "none"}, "notes_on_the_results": {"notes": ["The cut breaks 31.1 Rh–Zn (2.60 to 2.68 Å), 15.5 Rh–Rh (2.93 to 3.04 Å), 9.3 Hf–Zn (3.04 to 3.06 Å), 9.3 Zn–Zn (3.04 to 3.06 Å) and 6.2 Hf–Rh (2.68 Å) bonds per nm², for the two new faces together.", "Another cut of this face gives 2.35 J/m², as the mean of its two sides.", "Another cut of this face gives 2.39 J/m², as the mean of its two sides.", "Another cut of this face gives 2.31 J/m²."]}, "run_times": {"this_property": ["The learned potential PET-OMat, first guess at the structure, which DFT may not use (8 atoms): 10 s on 4 vCPUs (Intel Xeon).", "The learned potential PET-OMat, screening and relaxations of candidate slabs, 4 runs (at most 112 atoms): from 33 s (1 face) to 3.6 min (13 faces) on 16 vCPUs (AMD EPYC), summing to 5.5 min.", "r²SCAN relaxation in a fixed cell, 6 runs (cell with vacuum): from 31 s (24 atoms, 81 k-points, 4 steps) to 5.1 min (48 atoms, 25 k-points, 5 steps) on 16 vCPUs (Intel Xeon), summing to 11 min.", "r²SCAN single point, 7 runs: from 36 s (16 atoms, 1,064 k-points) to 4.9 min (48 atoms, 56 k-points, cell with vacuum) on 16 vCPUs (Intel Xeon), summing to 13 min.", "r²SCAN single point, 3 runs (8 atoms): from 24 s (1,859 k-points) to 71 s (1,976 k-points) on 4 vCPUs (Intel Xeon), summing to 2.3 min.", "Together these used 8.0 vCPU-hours.", "These runs were for 6 cuts of its faces together."]}}